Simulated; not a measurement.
{"formula": "Ta6CrFe5", "space_group": "Cmmm", "property": "electric field gradients and quadrupole couplings", "method": {"name": "r²SCAN", "program": "dft", "known_error": "In our tests on 74 crystals, none a known magnet or with a U, 83 quadrupole couplings lay typically 10% from the measured ones, but small ones can be far off, and in four salts with nearly degenerate d orbitals Fe's Mössbauer splittings were mostly 1.6 to 3 times too large."}, "notes": ["The gradients are for atoms at rest. Vzz is the tensor's principal value of largest size. A coupling is the size of eQVzz/h, for the isotope's tabulated quadrupole moment Q (Stone, IAEA, INDC(NDS)-0833, 2021). A site's number counts its element's sites in the structure's order.", "Spin–orbit coupling is left out, which can move the gradients at and beside Ta. In our tests it moved some heavy elements' by next to nothing, and Bi's in Bi₂Se₃ by over half.", "The gradients are those of the magnetic state, whose order, uneven filling of the orbitals or slight distortion can give a site a gradient or an asymmetry that the structure's symmetry forbids. Where it makes a site's atoms differ, the largest is given. An NQR line leaves out the hyperfine field of that order, which would split it.", "The remaining notes are on the crystal's structure and ground state.", "r²SCAN puts the magnetic metals Cr, Fe and Co too low in energy beside many of their compounds, so one that has been made can seem unstable, most of all where that element is among its competing phases.", "r²SCAN can give a metal moments that are too large, or that the real one lacks, and can choose the wrong order."], "caution": "Some of these results are doubtful; see the notes after them.", "values": {"sites": {"Ta1": {"Vzz_1e21_V_per_m2": -2.14, "asymmetry": 0.15, "isotope": "181Ta", "quadrupole_coupling_size_MHz": 164, "highest_NQR_line_MHz": 35.0}, "Ta2": {"Vzz_1e21_V_per_m2": 0.73, "asymmetry": 0.96, "isotope": "181Ta", "quadrupole_coupling_size_MHz": 55.7, "highest_NQR_line_MHz": 10.8}, "Cr": {"Vzz_1e21_V_per_m2": -0.22, "asymmetry": 0.72, "Vzz_axis": "along c", "isotope": "53Cr", "quadrupole_coupling_size_MHz": 0.793, "highest_NQR_line_MHz": 0.429}, "Fe1": {"Vzz_1e21_V_per_m2": -1.06, "asymmetry": 0.08}, "Fe2": {"Vzz_1e21_V_per_m2": 0.5, "asymmetry": 0.2}, "Fe3": {"Vzz_1e21_V_per_m2": null}}}, "structure": {"cell": {"a": 4.336, "b": 12.979, "c": 6.116}, "sites": [["Ta", "4k", 0, 0, 0.25], ["Ta", "8n", 0, 0.3335, 0.2501], ["Cr", "2b", 0.5, 0, 0], ["Fe", "2c", 0.5, 0, 0.5], ["Fe", "4i", 0, 0.1673, 0], ["Fe", "4j", 0, 0.1672, 0.5]], "relaxed_in": "r²SCAN", "starting_structure": "a calculated one from the Alexandria database"}, "ground_state": {"method": "r²SCAN", "program": "dft", "energy_above_hull_meV_per_atom": 55, "magnetic_order": "ferromagnetic"}, "notes_on_the_results": {"notes": ["In 10²¹ V/m², Vzz comes out as +0.16 (asymmetry 0.27) at Fe3. That isn't given as a value, since it changes much with the k-points.", "At Cr, a coarser mesh of k-points changes the gradient by 14%.", "By Löwdin's projections, Cr's d orbitals hold 5.36 electrons, and dxy + dx²−y² − (dxz + dyz)/2 − dz² is −0.01, with z along the axis of Vzz. These counts move charge from anions to cations, so they compare only between sites with like neighbours, and to about 0.03 electron. A positive imbalance makes Vzz more positive, but uneven p orbitals, which aren't counted, often outweigh it.", "At Ta1, Ta2, Fe1 and Fe2, a coarser mesh of k-points may change the gradient by up to a quarter, or by 0.04 × 10²¹ V/m² where it is small.", "Where the asymmetry is near 1, Vzz's sign and axis say little."]}, "run_times": {"this_property": ["r²SCAN single point with electric field gradients, 2 runs (12 atoms, spin-polarised): 49 s (540 k-points) and 85 s (1,050 k-points) on 16 vCPUs (AMD EPYC).", "r²SCAN single point (12 atoms, 560 k-points, spin-polarised): 59 s on 16 vCPUs (AMD EPYC).", "Together these used 51 vCPU-minutes."]}}